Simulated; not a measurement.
{"property": "adsorption energy", "adsorbate": "TiCl4", "adsorbate_name": "titanium tetrachloride", "adsorbate_formula": "Cl4Ti", "surface": "bare TiN(100)", "series": ["Adsorption of compounds of Ti on bare TiN(100), changing the ligands", "Adsorption of the compounds MCl4 on bare TiN(100), changing the central atom M", "Adsorption of TiCl4 on the bare (100) faces of cubic nitrides and carbides, changing the compound", "Adsorption of TiCl4 on the metals, nitrides and oxides that meet in selective deposition, changing the surface"], "definition": "The energy of the slab with one adsorbate, less those of the relaxed clean slab and the free adsorbate, so that a negative one means binding. It has no zero-point, thermal or spin–orbit term.", "method": "Plane-wave PAW DFT, with a dipole correction and Gaussian smearing of 0.2 eV, extrapolated to none. r²SCAN+rVV10 relaxed the slabs at a cutoff of 570 eV with a shifted 2×2 mesh, and their energies are single points with a Γ-centred 3×3 mesh. rev-vdW-DF2 and vdW-DF2 each relaxed the lowest structure and its references again, with no search of its own (so a looser form may be lower in it) and with the slab scaled to its own lattice, at 510 eV (570 for vdW-DF2). The free adsorbate is in a box, at Γ with 0.01 eV of smearing. The DFT code's cutoffs are the middle of a smooth edge, and its single points have its search for lower electronic states. The slab's runs have no spin, and that with the adsorbate was tested for a magnetic state.", "slab": "The slab was cut from the bulk crystal, with 4 atomic layers. The lowest 2 are held at the bulk's places. Its cell has 52 Ti and 52 N, and one adsorbate on one side, which is 0.86 per nm².", "search": "The learned potential PET-MAD with D3 and another learned potential proposed poses from 208 starts and 48 further moves. DFT took a few steps in 3 trials, and went on to relax 1. The search was for the whole molecule, and didn't look for its reactions, whose products may lie much lower. Starts were put in contact, so a barrier may lie between the gas and a structure here.", "known_errors": "Against 5 measured energies of small molecules on RuO₂, IrO₂ and TiN, r²SCAN+rVV10 failed our check. It missed them by 0.47 eV on average (41% of their mean), mostly binding too strongly. The other methods' errors in the energies were 31% in rev-vdW-DF2, 17% in vdW-DF2 and 36% in RPBE. None of those adsorbates had Cl or Ti. Against the RPA on its own structures, on Cu, Ru, Mo and TiN, r²SCAN+rVV10 bound molecules more strongly by 0.42 eV on average (44%, in 38 cases), and atoms and radicals by 0.45 eV (12%, in 17). rev-vdW-DF2 did so by 21% and 13%. In 70 random cases, two searches that were at least as thorough as this one differed by over 0.05 eV in five (by up to 1.2 eV, or about 50%), and in a sixth only one of them found a minimum with the molecule whole. So a lower structure is missed in a few per cent or more. In 25 cases, 1.3 to 2 times the area moved the energy by 0.02 eV on average (1%), and 0.19 at most. On ten metallic faces two more held layers moved CO's and O's energies by 0.06 eV on average (2%), and by 0.13 at most. ", "adsorption_energy_eV": {"r²SCAN+rVV10": -4.39, "rev-vdW-DF2": -3.85, "vdW-DF2": -3.28}, "agreement": "The 3 functionals agree on the sign. They span 1.11 eV, or 25% of r²SCAN+rVV10's value.", "log10_of_the_desorption_rate_per_s": {"about": "Only an estimate, which takes the binding energy for the barrier. Its prefactor of 1e16 per second is assumed, and could be off by two or three powers of ten. Each 0.1 eV of error in the energy is about another, and r²SCAN+rVV10 mostly binds too strongly, so the true rate is probably higher, and may lie outside the range. A reaction may come first.", "150 °C": {"r²SCAN+rVV10": -36, "range_over_the_functionals": [-36, -23]}, "300 °C": {"r²SCAN+rVV10": -23, "range_over_the_functionals": [-23, -13]}}, "in_r²SCAN+rVV10": {"geometry": {"about": "A bond here is a distance within 0.4 Å of the sum of two covalent radii, or 0.3 Å with H.", "binding": "Its Ti is bonded to 1 N of the surface; 4 of its Cl are each bonded to 1 Ti of the surface.", "bonds_to_the_surface": {"adsorbate Ti (which had bonds to 4 Cl) to surface N (which had bonds to 5 Ti)": {"ang": [1.96], "bond_index_ICOBI": [0.81]}, "adsorbate Cl (which had bonds to 1 Ti) to surface Ti (which had 5 N among its neighbours)": {"ang": [2.5, 2.5, 2.5, 2.5], "bond_index_ICOBI": [0.38, 0.38, 0.38, 0.38]}}, "height_of_its_lowest_Ti_over_the_outermost_N_and_Ti_ang": 2.12, "its_most_changed_bonds_free_and_adsorbed_ang": {"Ti–Cl": [[2.172, 2.383], [2.172, 2.382], [2.172, 2.382], [2.172, 2.382]]}, "largest_move_in_the_slab_but_for_H_ang": {"Ti": 0.2}, "shortest_distance_to_its_periodic_images_ang": 6.24}, "parts_of_the_energy_eV": {"straining_the_slab": 0.93, "straining_the_adsorbate": 3.1, "between_its_periodic_images_without_the_slab": 0.0, "joining_the_two_in_those_shapes": -8.42}, "rVV10's_term_within_the_whole_eV": -0.67, "bader_charges_e": {"net_on_the_adsorbate's_atoms": -0.97, "at_its_closest_bonds_before_and_after": {"adsorbate Ti (which had bonds to 4 Cl)": [2.03, 1.79], "surface N (which had bonds to 5 Ti)": [-1.78, -1.88], "adsorbate Cl (which had bonds to 1 Ti)": [-0.51, -0.69], "surface Ti (which had 5 N among its neighbours)": [1.84, 1.85]}}, "dipole_of_the_free_adsorbate_debye": 0.0, "work_function_clean_and_covered_eV": [2.78, 4.0], "d_band_centre_of_the_clean_site_from_the_fermi_level_eV": {"Ti": 0.83}, "vibrations": {"about": "Harmonic and unscaled. The slab is fixed but for atoms bonded to the adsorbate (unless 6.5 or more times as heavy as their partner), so some modes are partly the slab's. The zero-point change is with all of it fixed. The adsorbed list has only modes with over 12% of their kinetic energy on the adsorbate, so it may lack the Ti–N stretching against the surface, in which mostly the slab's lighter atom moves. Modes against the surface are rough, and those under 100 cm⁻¹ aren't listed.", "free_per_cm": [505, 502, 502, 384, 133, 133, 133, 113, 113], "adsorbed_per_cm": [600, 355, 354, 337, 290, 278, 273, 273, 253, 230, 221, 182, 182, 171, 171, 170, 159, 159], "change_of_zero_point_energy_on_adsorption_eV": 0.03}, "structure": {"about": "In Å, from the slab's nearest atom, with z along the outward normal.", "cell_ang": [[10.77, 0.0, 0.0], [0.0, 10.77, 0.0], [0.0, 0.0, 27.0]], "adsorbate": ["Ti 0.00 0.00 1.95", "Cl 0.46 -2.30 2.39", "Cl -2.30 -0.46 2.39", "Cl -0.46 2.30 2.39", "Cl 2.30 0.46 2.39"], "nearest_atoms_of_the_slab": ["N 0.00 0.00 0.00", "Ti -0.42 2.14 -0.10", "Ti 2.14 0.42 -0.10", "Ti -2.14 -0.42 -0.10", "Ti 0.42 -2.14 -0.10", "N -0.84 4.18 -0.14", "N -4.17 -0.84 -0.14", "N 0.84 -4.17 -0.14", "N 4.17 0.84 -0.14", "N -1.67 -2.51 -0.15", "N 1.67 2.51 -0.15", "N -2.51 1.67 -0.15", "N 2.51 -1.67 -0.15", "Ti -2.91 3.73 -0.25", "Ti -3.73 -2.91 -0.25", "Ti 3.73 2.91 -0.25", "Ti 2.92 -3.73 -0.25", "Ti -4.57 1.25 -0.25", "Ti -1.25 -4.57 -0.25", "Ti 4.57 -1.25 -0.25", "Ti 1.25 4.57 -0.25"]}}, "as_the_other_functionals_relaxed_it": {"rev-vdW-DF2": {"lattice_longer_by_percent": 0.1, "bond_from_its_Ti_to_N_ang": 1.95}, "vdW-DF2": {"lattice_longer_by_percent": 2.5, "bond_from_its_Ti_to_N_ang": 1.98}}, "orbital_levels_from_the_vacuum_eV": {"about": "An empty level within 1.2 eV of the vacuum is left out.", "r²SCAN+rVV10": {"free_adsorbate": {"highest_filled": -8.6, "lowest_empty": -4.53}}}, "runs_below": "They are those on the slab with its adsorbate, and any that ran out of memory. The references' had like inputs, and are left out with their warnings. The first steps were stopped after six on purpose, which the DFT code can call a failure.", "run_times": ["relaxations with a learned potential, and not DFT (109 atoms): 12 s on one shared H100.", "search for poses with the learned potential PET-MAD-S 1.6.0 and D3 (109 atoms): 699 s on 16 vCPUs (AMD EPYC).", "r²SCAN+rVV10 first steps from several poses in the DFT code (109 atoms): 952 s on 8 vCPUs (AMD EPYC).", "r²SCAN+rVV10 forces at displaced structures, for vibrations, in the DFT code (109 atoms): 5,209 s on 8 vCPUs (AMD EPYC).", "r²SCAN+rVV10 single point (109 atoms): 1,241 s on 16 vCPUs (AMD EPYC).", "run in the DFT code that needed more memory: 362 s on 8 vCPUs (AMD EPYC).", "rev-vdW-DF2 relaxation (109 atoms): 147 s on 8 vCPUs (AMD EPYC).", "rev-vdW-DF2 single point (109 atoms): 79 s on 16 vCPUs (AMD EPYC).", "vdW-DF2 relaxation (109 atoms): 190 s on 8 vCPUs (AMD EPYC).", "vdW-DF2 single point (109 atoms): 103 s on 16 vCPUs (AMD EPYC)."]}